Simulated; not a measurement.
{"formula": "Ca6Ge2NF", "space_group": "Fm-3m", "property": "elastic stiffness", "method": {"name": "r²SCAN, from the stresses under strains of about 1% with the atoms relaxed, at 0 K", "program": "dft", "known_error": "In our tests of r²SCAN on semiconductors and insulators without moments, the bulk modulus was typically 6% from the measured one (167 crystals), and the shear modulus 4%, mostly too high (57)."}, "notes": ["The constants are the independent ones, in Voigt's notation.", "The first three moduli are a polycrystal's, as Hill's means of Reuss's and Voigt's bounds, and they give the sound speeds and the Debye temperature. The hydrostatic bulk modulus is a single crystal's, in the limit of zero pressure. The minimum conductivity is Cahill's estimate of what vibrations alone would carry in the same solid fully disordered, at high temperature, and isn't the crystal's.", "An elastically stable crystal can still have unstable vibrations."], "caution": "The crystal's structure or ground state is in some doubt; see the notes after the results.", "structure": {"cell": {"a": 9.545}, "sites": [["Ca", "24e", 0.2424, 0, 0], ["Ge", "8c", 0.25, 0.25, 0.25], ["N", "4a", 0, 0, 0], ["F", "4b", 0.5, 0.5, 0.5]], "relaxed_in": "r²SCAN", "starting_structure": "a calculated one from the Alexandria database"}, "values": {"bulk_modulus_GPa": 53.9, "shear_modulus_GPa": 46.6, "young_modulus_GPa": 108, "poisson_ratio": 0.16, "elastically_stable": true, "elastic_constants_GPa": {"C11": 119, "C12": 21.2, "C44": 45.0}, "density_g_per_cm3": 3.2, "hydrostatic_bulk_modulus_GPa": 53.9, "bulk_modulus_bounds_GPa": [53.9, 53.9], "shear_modulus_bounds_GPa": [46.5, 46.6], "universal_anisotropy_index": 0.01, "bulk_over_shear_modulus": 1.16, "young_moduli_along_x_y_z_GPa": [113, 113, 113], "linear_compressibilities_along_x_y_z_per_TPa": [6.18, 6.18, 6.18], "longitudinal_sound_speed_km_per_s": 6.02, "transverse_sound_speed_km_per_s": 3.82, "mean_sound_speed_km_per_s": 4.2, "debye_temperature_K": 448, "minimum_lattice_thermal_conductivity_W_per_m_K": 0.98}, "ground_state": {"method": "r²SCAN", "program": "dft", "energy_above_hull_meV_per_atom": 0, "magnetic_order": "none"}, "notes_on_the_results": {"notes": ["The remaining notes are on the crystal's structure and ground state.", "In r²SCAN, a gap as narrow as this crystal's is often half the real one, or less."]}, "run_times": {"this_property": ["r²SCAN relaxation in a fixed cell for the elastic constants, 2 runs (10 atoms, 10×10×10 k-mesh): 61 s (4 steps) and 68 s (5 steps) on 16 vCPUs (AMD EPYC)."]}}